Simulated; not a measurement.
{"material": "amorphous SiZrO₄ on Si", "family": "amorphous insulators on silicon, germanium and other cubic channels", "design": {"channel": "Si", "host": "Si", "guest": "Zr", "share": 0.5, "nitrogen": 0}, "what": "one periodic stack of amorphous SiZrO₄ and Si(001), with two interfaces", "formula": "Zr20O96Si108", "method": "A stack is periodic, with two abrupt interfaces on Si(001), and has no native oxide, interlayer, hydrogen or fixed charge. The insulator has just enough extra anions to take the electrons of the faces' cut bonds. The insulator was melted and quenched between the faces by the learned potential PET-MAD, with every mass set to 25 u, under restraints that keep the channel whole, its back bonds free of anions, the anions apart and the film unpolarised. Then r²SCAN relaxed it for up to about eight steps at one k-point, with the channel's inner planes held, and lined up the two sides by the potentials at their atoms. The insulator's edges are medians over 6 cells of the glass alone, which PET-MAD quenched and r²SCAN relaxed. They are from PBE0 with 1/ε∞ of exact exchange, in one snapshot of PET-MAD's zero-point and 300 K vibrations. The channel's edges are HSE06's at r²SCAN's lattice, with the valence edge raised as spin–orbit coupling raises r²SCAN's. The code is our DFT code, but for the channel's lattice and spin–orbit shift and the glass's ε∞, which are VASP's.", "check_against_measurements": {"summary": "This method failed its check, against internal photoemission from one group on 12 channels and photoemission from seven groups on silicon. Between channels, a change in the insulator's conduction edge over the channel's valence edge was 0.68 eV off (root mean square), where 0.5 was allowed and predicting no change gives 0.70. A change of insulator was 0.69 eV off for electrons, against 0.64, and 0.87 for holes, against 0.92. Without silica, both were about twice as far off as predicting no change. Against internal photoemission, the conduction edges of insulators other than silica lay 0.5 eV too low on silicon, on average, and 0.5 eV too high on germanium. Barriers for holes were 0.7 eV too high on average, and Al₂O₃'s and HfO₂'s on silicon 0.9 to 2.3 eV too high. Nine of the alloy channels weren't compared, SiGe among them. The channel's gap, which the barrier for electrons subtracts, is unchecked, as are the density, the permittivity and the bonds.", "properties": {}}, "caveats": ["The potential feels no long-range field, and it sets where the ions near the interface end up, and so the interface's dipole. Melting eight pairs again in r²SCAN moved their mean barriers by up to 0.7 eV, and the standard errors leave that out.", "A stack has a gap if r²SCAN gives it over 0.3 eV at its one k-point. The others are averaged in, and the mean is unsound if they are the majority.", "By our own rule, a cell is partly crystallised if its cations' strongest Bragg peak is over half a perfect crystal's. Glassy ones have 0.15 to 0.4 of it, and some lie between.", "The hybrid's gaps of these glasses can miss those of real films by about 2 eV either way. Silica's is 9.9 eV against a measured 8.9 (Afanas'ev and Stesmans, 2000)."], "against_photoemission": "This very pair wasn't compared. In the check's Si₀.₆Hf₀.₄O₂ on Si, the insulator's conduction edge over the channel's valence edge is 0.28 eV above one group's measured value, and the barrier for holes is 1.22 eV above one group's measured value. In the check's SiO₂ on Si, the insulator's conduction edge over the channel's valence edge is 0.11 eV below the median of 3 series of measurements (whose values span 0.2 eV), and the barrier for holes is 1.13 eV above the median of 5 series of measurements (whose values span 0.5 eV). In the check's ZrO₂ on Si, the insulator's conduction edge over the channel's valence edge is 0.57 eV below the median of 3 series of measurements (whose values span 1.0 eV), and the barrier for holes is 0.30 eV above the median of 3 series of measurements (whose values span 0.6 eV). This design may miss by another amount.", "this_stack": {"electron_barrier_ev": 1.77, "hole_barrier_ev": 4.422, "r2scan_gap_at_one_k_point_ev": 1.289}, "mean_of_all_stacks": {"electron_barrier_ev": 1.685, "hole_barrier_ev": 4.507, "percent_with_a_gap": 90.0}, "partly_crystallised": false, "strongest_bragg_peak_of_the_cations": 0.184, "mean_atom_of_the_channel_faces": {"bonds_to_insulator_anions": 2.0, "bonds_to_insulator_cations": 0.0, "bonds_along_the_face": 0.0, "share_with_under_four_bonds": 0.0}, "largest_force_left_ev_angstrom": 0.153, "quench_ps": 13.8, "structure_from_learned_potential": {"lattice_angstrom": [[10.88, 0.0, 0.0], [0.0, 10.88, 0.0], [0.0, 0.0, 31.614]], "sites_fractional": [["Si", 0.9731, 0.9868, 0.4283], ["Si", 0.288, 0.27, 0.4305], ["Si", 0.0278, 0.5073, 0.4212], ["Si", 0.2201, 0.7269, 0.4314], ["Si", 0.5442, 0.9967, 0.4357], ["Si", 0.7295, 0.2269, 0.4349], ["Si", 0.475, 0.4979, 0.4321], ["Si", 0.7805, 0.7664, 0.4241], ["Si", 0.1411, 0.3651, 0.3843], ["Si", 0.3916, 0.1147, 0.3925], ["Si", 0.1247, 0.8794, 0.3892], ["Si", 0.3688, 0.6294, 0.387], ["Si", 0.6233, 0.3781, 0.393], ["Si", 0.8693, 0.1299, 0.3869], ["Si", 0.635, 0.8737, 0.384], ["Si", 0.8825, 0.6205, 0.3832], ["Si", 0.0013, 0.2488, 0.3444], ["Si", 0.2549, 0.0023, 0.3469], ["Si", 0.0046, 0.7543, 0.3433], ["Si", 0.2526, 0.502, 0.3424], ["Si", 0.503, 0.2498, 0.3467], ["Si", 0.7526, 0.0037, 0.3422], ["Si", 0.5, 0.7504, 0.3446], ["Si", 0.7467, 0.4964, 0.3453], ["Si", 0.125, 0.125, 0.3011], ["Si", 0.375, 0.375, 0.3011], ["Si", 0.125, 0.625, 0.3011], ["Si", 0.375, 0.875, 0.3011], ["Si", 0.625, 0.125, 0.3011], ["Si", 0.875, 0.375, 0.3011], ["Si", 0.625, 0.625, 0.3011], ["Si", 0.875, 0.875, 0.3011], ["Si", 0.0, 0.0, 0.2581], ["Si", 0.25, 0.25, 0.2581], ["Si", 0.0, 0.5, 0.2581], ["Si", 0.25, 0.75, 0.2581], ["Si", 0.5, 0.0, 0.2581], ["Si", 0.75, 0.25, 0.2581], ["Si", 0.5, 0.5, 0.2581], ["Si", 0.75, 0.75, 0.2581], ["Si", 0.125, 0.375, 0.2151], ["Si", 0.375, 0.125, 0.2151], ["Si", 0.125, 0.875, 0.2151], ["Si", 0.375, 0.625, 0.2151], ["Si", 0.625, 0.375, 0.2151], ["Si", 0.875, 0.125, 0.2151], ["Si", 0.625, 0.875, 0.2151], ["Si", 0.875, 0.625, 0.2151], ["Si", 0.0, 0.25, 0.1721], ["Si", 0.25, 0.0, 0.1721], ["Si", 0.0, 0.75, 0.1721], ["Si", 0.25, 0.5, 0.1721], ["Si", 0.5, 0.25, 0.1721], ["Si", 0.75, 0.0, 0.1721], ["Si", 0.5, 0.75, 0.1721], ["Si", 0.75, 0.5, 0.1721], ["Si", 0.125, 0.125, 0.1291], ["Si", 0.375, 0.375, 0.1291], ["Si", 0.125, 0.625, 0.1291], ["Si", 0.375, 0.875, 0.1291], ["Si", 0.625, 0.125, 0.1291], ["Si", 0.875, 0.375, 0.1291], ["Si", 0.625, 0.625, 0.1291], ["Si", 0.875, 0.875, 0.1291], ["Si", 0.9924, 0.0026, 0.084], ["Si", 0.2491, 0.2519, 0.0859], ["Si", 0.9956, 0.5011, 0.085], ["Si", 0.2476, 0.7545, 0.0853], ["Si", 0.4936, 0.0027, 0.0862], ["Si", 0.7506, 0.2491, 0.0843], ["Si", 0.4927, 0.5044, 0.0861], ["Si", 0.7506, 0.753, 0.0848], ["Si", 0.1221, 0.3739, 0.043], ["Si", 0.3684, 0.1255, 0.0417], ["Si", 0.1183, 0.8763, 0.0421], ["Si", 0.3707, 0.6317, 0.0411], ["Si", 0.6152, 0.3742, 0.0451], ["Si", 0.8668, 0.1217, 0.0365], ["Si", 0.6185, 0.88, 0.044], ["Si", 0.8733, 0.6266, 0.0399], ["Si", 0.0153, 0.2361, 0.9976], ["Si", 0.2207, 0.0221, 0.9993], ["Si", 0.0238, 0.7285, 0.9967], ["Si", 0.2283, 0.5183, 0.001], ["Si", 0.5123, 0.2324, 1.0], ["Si", 0.7083, 0.0162, 0.9947], ["Si", 0.5148, 0.7427, 0.9988], ["Si", 0.7127, 0.5225, 0.0041], ["O", 0.1268, 0.6927, 0.8169], ["O", 0.0278, 0.1024, 0.7005], ["O", 0.8088, 0.3776, 0.8923], ["O", 0.8973, 0.7437, 0.834], ["Zr", 0.2718, 0.7235, 0.6933], ["Si", 0.2331, 0.6084, 0.8413], ["Si", 0.8613, 0.0489, 0.8641], ["Zr", 0.5667, 0.7325, 0.5062], ["O", 0.5997, 0.4575, 0.709], ["O", 0.1166, 0.1476, 0.5754], ["O", 0.8959, 0.6678, 0.5854], ["Zr", 0.0806, 0.8897, 0.8139], ["O", 0.117, 0.9115, 0.5341], ["O", 0.7104, 0.897, 0.6226], ["O", 0.3427, 0.0825, 0.7266], ["O", 0.9706, 0.4366, 0.4618], ["Zr", 0.0294, 0.9242, 0.7107], ["Si", 0.2741, 0.0804, 0.7719], ["O", 0.7921, 0.2856, 0.4783], ["O", 0.0203, 0.3291, 0.8728], ["O", 0.9903, 0.7799, 0.9496], ["O", 0.8793, 0.8701, 0.6811], ["O", 0.2028, 0.5303, 0.656], ["O", 0.2536, 0.9665, 0.9535], ["O", 0.7834, 0.1634, 0.8485], ["Zr", 0.4676, 0.7673, 0.7928], ["O", 0.128, 0.6227, 0.9873], ["O", 0.2813, 0.4531, 0.9588], ["O", 0.7053, 0.6972, 0.6689], ["O", 0.3614, 0.682, 0.8322], ["Si", 0.5659, 0.3265, 0.8068], ["O", 0.3868, 0.381, 0.4508], ["O", 0.157, 0.9887, 0.7661], ["O", 0.3284, 0.3143, 0.6683], ["O", 0.5236, 0.9731, 0.8658], ["O", 0.8123, 0.3145, 0.7059], ["O", 0.0238, 0.7048, 0.5103], ["O", 0.002, 0.0563, 0.4718], ["O", 0.5331, 0.625, 0.7634], ["O", 0.2458, 0.7675, 0.4805], ["O", 0.6048, 0.0249, 0.5649], ["O", 0.6322, 0.7679, 0.828], ["Si", 0.9034, 0.3649, 0.4995], ["O", 0.4667, 0.6794, 0.5623], ["O", 0.2223, 0.4715, 0.8231], ["O", 0.395, 0.8989, 0.5709], ["O", 0.5095, 0.1963, 0.8228], ["Zr", 0.1885, 0.2944, 0.8443], ["O", 0.6156, 0.1319, 0.9856], ["O", 0.6714, 0.5985, 0.538], ["O", 0.5832, 0.208, 0.7025], ["O", 0.5001, 0.3907, 0.5427], ["O", 0.1614, 0.8545, 0.6779], ["Zr", 0.8467, 0.6782, 0.5266], ["O", 0.9647, 0.5336, 0.9186], ["O", 0.9665, 0.2604, 0.7894], ["O", 0.1067, 0.6233, 0.7219], ["Si", 0.7048, 0.2343, 0.7289], ["O", 0.6529, 0.9099, 0.7063], ["O", 0.7343, 0.4586, 0.9591], ["O", 0.1125, 0.1258, 0.9801], ["O", 0.9176, 0.5007, 0.8172], ["O", 0.4673, 0.3939, 0.7758], ["Zr", 0.4215, 0.1633, 0.6796], ["O", 0.2301, 0.7194, 0.5624], ["O", 0.7801, 0.8819, 0.7781], ["O", 0.5034, 0.5951, 0.4697], ["Zr", 0.3571, 0.29, 0.5234], ["Si", 0.4606, 0.0315, 0.5784], ["Si", 0.3813, 0.3867, 0.9283], ["O", 0.3998, 0.1331, 0.5476], ["Si", 0.0929, 0.2904, 0.5668], ["O", 0.4941, 0.8017, 0.9521], ["O", 0.8788, 0.8724, 0.4388], ["O", 0.7187, 0.4705, 0.6203], ["Si", 0.0808, 0.5151, 0.6876], ["O", 0.6874, 0.2969, 0.776], ["O", 0.6347, 0.1149, 0.4492], ["Zr", 0.8917, 0.4954, 0.601], ["O", 0.871, 0.4724, 0.5335], ["O", 0.3561, 0.7424, 0.6365], ["O", 0.9712, 0.3093, 0.9555], ["O", 0.716, 0.9422, 0.9502], ["O", 0.9343, 0.0601, 0.9079], ["O", 0.1041, 0.8642, 0.8781], ["O", 0.7705, 0.9233, 0.8647], ["O", 0.8381, 0.5895, 0.7399], ["Zr", 0.0221, 0.6912, 0.8945], ["Si", 0.3569, 0.7608, 0.5862], ["O", 0.6372, 0.4096, 0.8409], ["O", 0.5238, 0.8945, 0.473], ["Zr", 0.1157, 0.0199, 0.9126], ["Si", 0.6935, 0.9715, 0.751], ["Zr", 0.9814, 0.2509, 0.7289], ["O", 0.3591, 0.0061, 0.8074], ["O", 0.9547, 0.0094, 0.826], ["Si", 0.9457, 0.3883, 0.9132], ["O", 0.216, 0.3619, 0.553], ["Si", 0.77, 0.8221, 0.8255], ["Si", 0.4931, 0.5008, 0.7407], ["O", 0.8531, 0.0115, 0.5633], ["O", 0.444, 0.0719, 0.6273], ["Zr", 0.6617, 0.5047, 0.9031], ["O", 0.1276, 0.6096, 0.4356], ["O", 0.7662, 0.0998, 0.7404], ["O", 0.3732, 0.5283, 0.709], ["O", 0.615, 0.6321, 0.993], ["Zr", 0.7546, 0.5344, 0.6898], ["O", 0.0178, 0.3628, 0.6018], ["O", 0.236, 0.2141, 0.788], ["O", 0.485, 0.4829, 0.913], ["Zr", 0.8405, 0.3348, 0.829], ["Si", 0.1523, 0.7723, 0.5222], ["Zr", 0.5621, 0.5133, 0.5815], ["O", 0.4513, 0.2825, 0.9566], ["Si", 0.4972, 0.0479, 0.8236], ["Zr", 0.0105, 0.053, 0.5352], ["O", 0.2472, 0.2191, 0.476], ["Si", 0.3377, 0.46, 0.6628], ["O", 0.0874, 0.3841, 0.7098], ["O", 0.9999, 0.8154, 0.762], ["O", 0.9941, 0.2697, 0.5249], ["Zr", 0.6159, 0.8516, 0.9074], ["O", 0.69, 0.6828, 0.9027], ["O", 0.9481, 0.5293, 0.6631], ["O", 0.3125, 0.3238, 0.8891], ["Si", 0.7388, 0.8421, 0.6693], ["O", 0.7205, 0.8274, 0.5398], ["O", 0.1785, 0.1145, 0.8675], ["O", 0.7329, 0.707, 0.4685], ["O", 0.188, 0.6205, 0.8899], ["O", 0.5718, 0.989, 0.7813], ["O", 0.3586, 0.7909, 0.7418], ["Si", 0.7255, 0.9417, 0.574], ["O", 0.4337, 0.4943, 0.6269], ["Zr", 0.974, 0.6286, 0.7788]]}, "structure_after_r2scan": {"lattice_angstrom": [[10.88, 0.0, 0.0], [0.0, 10.88, 0.0], [0.0, 0.0, 31.614]], "sites_fractional": [["Si", 0.9736, 0.9847, 0.4286], ["Si", 0.2873, 0.2678, 0.4301], ["Si", 0.0297, 0.5073, 0.4213], ["Si", 0.2207, 0.725, 0.4316], ["Si", 0.5448, 0.9973, 0.4356], ["Si", 0.7301, 0.2247, 0.4349], ["Si", 0.4759, 0.4953, 0.4319], ["Si", 0.7835, 0.7662, 0.4244], ["Si", 0.1413, 0.3647, 0.3845], ["Si", 0.392, 0.1134, 0.3929], ["Si", 0.1256, 0.8783, 0.3898], ["Si", 0.3699, 0.628, 0.3874], ["Si", 0.6251, 0.3769, 0.3935], ["Si", 0.87, 0.1281, 0.3873], ["Si", 0.6358, 0.8723, 0.3848], ["Si", 0.8837, 0.6198, 0.3837], ["Si", 0.0009, 0.2484, 0.3444], ["Si", 0.2547, 0.0019, 0.3468], ["Si", 0.0048, 0.7541, 0.3434], ["Si", 0.2525, 0.5019, 0.3424], ["Si", 0.5032, 0.2495, 0.3468], ["Si", 0.7524, 0.0028, 0.3423], ["Si", 0.5003, 0.75, 0.3446], ["Si", 0.7475, 0.4964, 0.3453], ["Si", 0.125, 0.125, 0.3011], ["Si", 0.375, 0.375, 0.3011], ["Si", 0.125, 0.625, 0.3011], ["Si", 0.375, 0.875, 0.3011], ["Si", 0.625, 0.125, 0.3011], ["Si", 0.875, 0.375, 0.3011], ["Si", 0.625, 0.625, 0.3011], ["Si", 0.875, 0.875, 0.3011], ["Si", 0.0, 0.0, 0.2581], ["Si", 0.25, 0.25, 0.2581], ["Si", 0.0, 0.5, 0.2581], ["Si", 0.25, 0.75, 0.2581], ["Si", 0.5, 0.0, 0.2581], ["Si", 0.75, 0.25, 0.2581], ["Si", 0.5, 0.5, 0.2581], ["Si", 0.75, 0.75, 0.2581], ["Si", 0.125, 0.375, 0.2151], ["Si", 0.375, 0.125, 0.2151], ["Si", 0.125, 0.875, 0.2151], ["Si", 0.375, 0.625, 0.2151], ["Si", 0.625, 0.375, 0.2151], ["Si", 0.875, 0.125, 0.2151], ["Si", 0.625, 0.875, 0.2151], ["Si", 0.875, 0.625, 0.2151], ["Si", 0.0, 0.25, 0.1721], ["Si", 0.25, 0.0, 0.1721], ["Si", 0.0, 0.75, 0.1721], ["Si", 0.25, 0.5, 0.1721], ["Si", 0.5, 0.25, 0.1721], ["Si", 0.75, 0.0, 0.1721], ["Si", 0.5, 0.75, 0.1721], ["Si", 0.75, 0.5, 0.1721], ["Si", 0.125, 0.125, 0.1291], ["Si", 0.375, 0.375, 0.1291], ["Si", 0.125, 0.625, 0.1291], ["Si", 0.375, 0.875, 0.1291], ["Si", 0.625, 0.125, 0.1291], ["Si", 0.875, 0.375, 0.1291], ["Si", 0.625, 0.625, 0.1291], ["Si", 0.875, 0.875, 0.1291], ["Si", 0.9924, 0.0033, 0.0845], ["Si", 0.249, 0.252, 0.0864], ["Si", 0.9965, 0.501, 0.0854], ["Si", 0.248, 0.7541, 0.0859], ["Si", 0.4944, 0.0025, 0.0867], ["Si", 0.7503, 0.2493, 0.0847], ["Si", 0.4938, 0.5041, 0.0864], ["Si", 0.7514, 0.7525, 0.0853], ["Si", 0.1233, 0.3744, 0.0434], ["Si", 0.3696, 0.1262, 0.0426], ["Si", 0.1189, 0.8771, 0.043], ["Si", 0.3723, 0.632, 0.0419], ["Si", 0.6164, 0.3746, 0.0453], ["Si", 0.8676, 0.1235, 0.037], ["Si", 0.6204, 0.8802, 0.045], ["Si", 0.8751, 0.6273, 0.0404], ["Si", 0.0171, 0.2366, 0.9987], ["Si", 0.2217, 0.0226, 0.0013], ["Si", 0.0269, 0.7285, 0.9982], ["Si", 0.2311, 0.5185, 0.0024], ["Si", 0.5131, 0.2323, 0.0013], ["Si", 0.7099, 0.0171, 0.9967], ["Si", 0.5174, 0.7426, 0.0007], ["Si", 0.7155, 0.5232, 0.0052], ["O", 0.1294, 0.6907, 0.8161], ["O", 0.0295, 0.0982, 0.7021], ["O", 0.8136, 0.38, 0.8925], ["O", 0.9002, 0.7441, 0.8338], ["Zr", 0.2772, 0.7208, 0.6924], ["Si", 0.2356, 0.6082, 0.8406], ["Si", 0.865, 0.048, 0.8654], ["Zr", 0.5681, 0.732, 0.5045], ["O", 0.6051, 0.4528, 0.7097], ["O", 0.1192, 0.1459, 0.5753], ["O", 0.8961, 0.6631, 0.5859], ["Zr", 0.0789, 0.8864, 0.8139], ["O", 0.1174, 0.9077, 0.5356], ["O", 0.711, 0.8971, 0.6229], ["O", 0.3441, 0.0822, 0.727], ["O", 0.9713, 0.4373, 0.4621], ["Zr", 0.0305, 0.9194, 0.7101], ["Si", 0.2742, 0.0775, 0.7721], ["O", 0.7936, 0.2821, 0.4788], ["O", 0.0237, 0.3287, 0.8725], ["O", 0.9958, 0.7802, 0.9504], ["O", 0.879, 0.8661, 0.6814], ["O", 0.2073, 0.5288, 0.6562], ["O", 0.2549, 0.9657, 0.9554], ["O", 0.7869, 0.164, 0.8508], ["Zr", 0.4727, 0.765, 0.7921], ["O", 0.1308, 0.623, 0.9885], ["O", 0.2844, 0.4555, 0.9598], ["O", 0.7021, 0.696, 0.6694], ["O", 0.3644, 0.6808, 0.8312], ["Si", 0.568, 0.3253, 0.8072], ["O", 0.3875, 0.3787, 0.4515], ["O", 0.1599, 0.9828, 0.7665], ["O", 0.3307, 0.3118, 0.6687], ["O", 0.5258, 0.9718, 0.8661], ["O", 0.8147, 0.3125, 0.7061], ["O", 0.0263, 0.7002, 0.5119], ["O", 0.0049, 0.0549, 0.4723], ["O", 0.5383, 0.6217, 0.7635], ["O", 0.2472, 0.7672, 0.481], ["O", 0.6066, 0.0243, 0.5652], ["O", 0.6359, 0.7654, 0.8273], ["Si", 0.9052, 0.3621, 0.4988], ["O", 0.4704, 0.6781, 0.5622], ["O", 0.2241, 0.4707, 0.823], ["O", 0.3961, 0.898, 0.5707], ["O", 0.5108, 0.1956, 0.8234], ["Zr", 0.1938, 0.2939, 0.8455], ["O", 0.6158, 0.1314, 0.9867], ["O", 0.6742, 0.5973, 0.5384], ["O", 0.5831, 0.2064, 0.7027], ["O", 0.5039, 0.3882, 0.5431], ["O", 0.1646, 0.8505, 0.6782], ["Zr", 0.8479, 0.6766, 0.5266], ["O", 0.9715, 0.533, 0.9188], ["O", 0.9636, 0.258, 0.7888], ["O", 0.1092, 0.6209, 0.7215], ["Si", 0.7056, 0.2345, 0.7286], ["O", 0.6539, 0.9078, 0.7068], ["O", 0.7394, 0.4622, 0.9595], ["O", 0.1149, 0.1261, 0.9819], ["O", 0.9177, 0.4995, 0.8163], ["O", 0.4693, 0.3931, 0.7764], ["Zr", 0.4228, 0.16, 0.6791], ["O", 0.2326, 0.7162, 0.5628], ["O", 0.7825, 0.8849, 0.7791], ["O", 0.5037, 0.5918, 0.4705], ["Zr", 0.3607, 0.2894, 0.5214], ["Si", 0.4616, 0.0306, 0.5775], ["Si", 0.3855, 0.389, 0.9299], ["O", 0.4012, 0.1332, 0.5474], ["Si", 0.0977, 0.2888, 0.5658], ["O", 0.4968, 0.803, 0.9537], ["O", 0.879, 0.8719, 0.4417], ["O", 0.723, 0.4674, 0.6209], ["Si", 0.0837, 0.5126, 0.6871], ["O", 0.6884, 0.2941, 0.7763], ["O", 0.635, 0.1144, 0.4507], ["Zr", 0.895, 0.4902, 0.5998], ["O", 0.871, 0.4672, 0.5338], ["O", 0.361, 0.7414, 0.636], ["O", 0.9751, 0.3083, 0.9556], ["O", 0.7197, 0.9436, 0.9516], ["O", 0.9388, 0.0574, 0.9094], ["O", 0.1078, 0.8637, 0.8775], ["O", 0.7737, 0.9226, 0.8655], ["O", 0.843, 0.5868, 0.7381], ["Zr", 0.0265, 0.6921, 0.8956], ["Si", 0.3606, 0.7589, 0.5853], ["O", 0.6397, 0.4068, 0.8416], ["O", 0.5249, 0.8953, 0.4738], ["Zr", 0.1203, 0.0169, 0.914], ["Si", 0.6948, 0.9712, 0.7511], ["Zr", 0.9835, 0.2493, 0.7288], ["O", 0.361, 0.0062, 0.8077], ["O", 0.9591, 0.0115, 0.8272], ["Si", 0.9507, 0.3878, 0.9134], ["O", 0.2215, 0.3602, 0.5525], ["Si", 0.7726, 0.8218, 0.826], ["Si", 0.4973, 0.498, 0.7405], ["O", 0.855, 0.0128, 0.5646], ["O", 0.4452, 0.0692, 0.6269], ["Zr", 0.667, 0.5067, 0.9038], ["O", 0.1283, 0.6081, 0.438], ["O", 0.766, 0.0994, 0.7403], ["O", 0.3775, 0.5247, 0.7091], ["O", 0.6181, 0.633, 0.9942], ["Zr", 0.757, 0.5324, 0.6881], ["O", 0.0254, 0.3617, 0.6017], ["O", 0.2335, 0.2103, 0.7887], ["O", 0.4919, 0.484, 0.9156], ["Zr", 0.8419, 0.3337, 0.8293], ["Si", 0.1544, 0.7697, 0.5225], ["Zr", 0.5661, 0.5116, 0.5807], ["O", 0.4509, 0.2818, 0.9579], ["Si", 0.4989, 0.0467, 0.8239], ["Zr", 0.013, 0.0506, 0.5351], ["O", 0.2467, 0.2171, 0.476], ["Si", 0.3421, 0.4573, 0.6625], ["O", 0.0906, 0.3832, 0.7105], ["O", 0.9995, 0.8127, 0.7616], ["O", 0.9978, 0.2695, 0.5247], ["Zr", 0.6178, 0.8538, 0.9096], ["O", 0.6938, 0.6861, 0.9036], ["O", 0.9522, 0.5265, 0.6626], ["O", 0.3179, 0.3304, 0.8895], ["Si", 0.7382, 0.8403, 0.6692], ["O", 0.7236, 0.8258, 0.5406], ["O", 0.1859, 0.1192, 0.8712], ["O", 0.7343, 0.7045, 0.469], ["O", 0.1925, 0.6224, 0.8895], ["O", 0.5736, 0.9892, 0.7815], ["O", 0.3648, 0.7883, 0.7408], ["Si", 0.7275, 0.9408, 0.5739], ["O", 0.4392, 0.492, 0.6274], ["Zr", 0.9771, 0.6255, 0.7774]]}, "definitions": "The barrier for holes is the channel's valence edge less the insulator's, and that for electrons is the insulator's conduction edge less the channel's. By our own rule, the glass's valence edge passes over one filled level for every 20 anions, which in oxides usually puts it 0.2 to 0.7 eV under the highest, and with nitrogen can put it further. Its conduction edge passes over up to as many empty levels that are spread over fewer than ten atoms.", "run_times": ["r²SCAN and HSE06 on the channel's crystal in our DFT code (8 atoms): 26 s on 16 vCPUs (Intel Xeon).", "melt, quench and vibrations of the glass with PET-MAD, 6 runs (108 atoms): 3,154 to 3,234 s each on 4 vCPUs (AMD EPYC).", "r²SCAN relaxation of the glass in our DFT code, 6 runs (108 atoms): 109 to 678 s each on 16 vCPUs (AMD EPYC, Intel Xeon).", "levels of the glass in our DFT code, once with HSE06 and twice with dielectric-dependent PBE0, 6 runs (108 atoms): 219 to 726 s each on 16 vCPUs (AMD EPYC, Intel Xeon).", "melt and quench of the insulator on the channel with PET-MAD, 10 runs (224 atoms): 966 to 2,004 s each on 16 vCPUs (AMD EPYC, Intel Xeon).", "r²SCAN relaxation of the stack in our DFT code, 10 runs (224 atoms): 88 to 419 s each on 16 vCPUs (AMD EPYC, Intel Xeon)."]}